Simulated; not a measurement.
{"step": "MoOCl4* → MoOCl3* + Cl*", "face": "Mo₅Si₃(110)", "about": "Part of a network of reactions for the thermal atomic layer deposition of Mo5Si3 on itself. The slab was cut from the crystal at rev-vdW-DF2's lattice (a = 9.661, c = 4.905 Å), and is 6.8 Å thick, with its lowest 39% of atoms held and Si outermost. In rev-vdW-DF2 it had the lowest surface energy of 18 endings of 3 low-index faces that aren't polar, each in its smallest cell, at chemical potentials midway between those of the film's equilibria with its two neighbouring solids. In rev-vdW-DF2's tests of this slab with Cl, CO and an adatom, a finer k-mesh than the energies' moved an energy of adsorption by up to 0.01 eV (0.7%), a wider cell (where the site was the same) by 0.010 eV (0.5%), and more held layers by 0.11 eV (5.8%), where the percentages are of those energies' mean size.", "method": "Plane-wave PAW DFT in our DFT code. rev-vdW-DF2 made the structures and vibrations, from starts that learned potentials proposed, and r²SCAN+rVV10, optB88-vdW and RPBE are single points on those structures. optB88-vdW is close kin to rev-vdW-DF2, so their agreement shows little, and RPBE has no dispersion, so it binds large fragments too weakly. A star marks what is adsorbed. Each fragment is alone in its cell on a clean face, where a film that grows is crowded and rough. Energies are electronic, with no zero-point energy unless they say so. The slab is Mo30Si24, with its lowest 21 atoms held, in a cell of 1.01 nm² by 22.5 Å, with a dipole correction. Its k-mesh is 2×2 shifted for structures and 3×3 for energies, which are extrapolated from a Gaussian smearing of 0.2 eV. Each energy had a search for lower electronic states. rev-vdW-DF2's also tested for a magnet, and the other methods have spin only where it found one. Wavenumbers are with the slab held still, so by the reduced mass the stretch of a bond to one of its atoms is too low, by up to about half where that atom is much the lighter. Reactants and products are each at their lowest found, and apart, from runs that aren't among those timed here. For a metal complex that any cycle doses, a whole silane, H2, O2, O3 and N2O, that is only among the forms in which it lands from the gas. Free molecules and solids were relaxed in rev-vdW-DF2 too, in cells and meshes of their own, and each method has one cutoff for them and the slab. Atoms count as bonded within 1.22 times the sum of their covalent radii plus 0.1 Å, and hollows of different stacking aren't told apart.", "search": "The learned potential PET-MAD began 18 scans and 40 guesses with the bonds half made, and refined the lowest, which it also tried at 24 other places. Another learned potential climbed from 32 copies of the lowest tops. DFT tried 4 of the lowest paths, and a lower one may exist. Moves between sites and conformers are taken to be faster than the step. One calculator jumped between all these structures, which is the likely cause of any warning on its trajectory's energy.", "known_errors": ["Against 15 barriers of small molecules on Ru, Rh, Ir and NiAl, derived from measurements (three are those of functionals that match molecular beams, one of them RPBE), the mean absolute error was 0.41 eV (46% of the mean size) in rev-vdW-DF2, 0.50 (55%) in r²SCAN+rVV10, 0.35 (39%) in optB88-vdW and 0.16 (18%) in RPBE. On average rev-vdW-DF2 put the 7 from the gas 0.56 eV (77%) too low, the 5 splittings on the surface 0.29 eV (31%) too low and the 3 recombinations 0.28 eV (22%) too high. In rev-vdW-DF2, 29 differences between them of over 0.2 eV (0.87 on average) were 58% off, and 86% had the right sign. So rev-vdW-DF2 missed our pass mark (0.2 eV and 25%, with differences under 50% off and 85% right in sign). RPBE met it. Trends between faces are barely tested. No measured case had a halogen, a precursor or a large ligand, or was on Mo or a silicide.", "In all 26 whole reactions that were checked against tabulated enthalpies (of metal halides, carbonyls and RuO₄), all four methods put the way from the gaseous precursor to the film too far uphill, by a mean 1.6 to 1.9 eV a molecule (47% to 57% of the mean size). Their spread doesn't show this error, and how it's shared among the steps is unknown.", "A random 162 steps were searched again on PET-MAD alone, about three times as hard and from another seed. In rev-vdW-DF2 its top was over 0.1 eV lower (about 14% of a typical barrier) in 24, and that much higher in 11. Only 10 of the lower ones were converged saddles that lead to the products, and those were at most 0.5 eV lower.", "As a test of the program alone, VASP made r²SCAN+rVV10 single points on the same structures for 1099 steps of smaller fragments without spin. Its barriers differed from our DFT code's by a mean 0.004 eV (0.6% of their mean size), and by at most 0.03."], "outcome": "The top is a saddle that was converged on DFT's forces, with a negative curvature along its mode. DFT relaxations from its two sides gave the structures before and after it. Those could stop at 0.05 eV/Å, so either may be a shelf and no true minimum.", "top_above_the_reactants_eV": {"rev-vdW-DF2": 0.1, "r²SCAN+rVV10": 0.12, "optB88-vdW": 0.08, "RPBE": 0.06, "range": "0.06 eV, of values near zero (0.04 eV without RPBE)"}, "top_above_the_free_molecule_eV": {"rev-vdW-DF2": -3.37, "r²SCAN+rVV10": -3.72, "optB88-vdW": -3.31, "RPBE": -1.46, "range": "2.26 eV, 76% of their mean size (0.41 eV without RPBE)", "signs": "agree"}, "reaction_energy_eV": {"rev-vdW-DF2": -1.19, "r²SCAN+rVV10": -1.21, "optB88-vdW": -1.22, "RPBE": -1.22, "range": "0.03 eV, 2% of their mean size (0.03 eV without RPBE)", "signs": "agree"}, "rates": {"about": "By transition-state theory, at kT/h over the highest in free energy of the top and the two sides, with no tunnelling, diffusion or count of equivalent paths. Where two fragments meet, a constant is per site, and is to be multiplied by both coverages. The adsorbate's atoms vibrate harmonically on a rigid slab, with imaginary modes and those under 50 cm⁻¹ raised to that, which understates the entropy of what is loosely bound.", "°C": [200, 300, 400], "forward": {"rev-vdW-DF2_zero_point_change_to_the_top_eV": -0.02, "rev-vdW-DF2_prefactor_over_the_top_at_300_°C_per_s": "6.8e+12", "log10_rate_constant_per_s": {"rev-vdW-DF2": [11.9, 12.1, 12.2], "r²SCAN+rVV10": [11.7, 11.9, 12.1], "optB88-vdW": [12.1, 12.3, 12.4], "RPBE": [12.4, 12.5, 12.5], "range": [0.7, 0.6, 0.4], "range_without_RPBE": [0.4, 0.4, 0.3]}}, "backward": {"rev-vdW-DF2_zero_point_change_to_the_top_eV": -0.01, "rev-vdW-DF2_prefactor_over_the_top_at_300_°C_per_s": "2.7e+12", "log10_rate_constant_per_s": {"rev-vdW-DF2": [-1.2, 1.2, 2.8], "r²SCAN+rVV10": [-1.6, 0.8, 2.6], "optB88-vdW": [-1.3, 1.1, 2.8], "RPBE": [-1.1, 1.3, 3.0], "range": [0.5, 0.5, 0.4], "range_without_RPBE": [0.4, 0.4, 0.2]}}, "from_the_gas": {"about": "Of an ideal gas that is trapped at every collision, and then either leaves or takes this step, on 15 sites a nm².", "collisions_per_site_and_s_at_10_Pa": [5100.0, 4600.0, 4300.0], "log10_chance_per_collision": {"rev-vdW-DF2": [0.0, 0.0, 0.0], "r²SCAN+rVV10": [0.0, 0.0, 0.0], "optB88-vdW": [0.0, 0.0, 0.0], "RPBE": [0.0, 0.0, 0.0], "range": [0.0, 0.0, 0.0], "range_without_RPBE": [0.0, 0.0, 0.0]}}}, "in_rev-vdW-DF2": {"apart": {"MoOCl4*": "Mo to 3 Mo and 3 Si; Cl to 2 Mo (×2); Cl to 1 Si; O to 1 Si", "MoOCl3*": "Mo to 3 Mo and 3 Si; Cl to 2 Mo (×2); O to 1 Si", "Cl*": "Cl to 2 Mo"}, "along_the_path": {"before": {"eV_against_the_top_on_the_structures_mesh": -0.09, "parting_Mo1–Cl4_Å": 2.59, "bonded": "Mo to 3 Mo and 3 Si; Cl to 2 Mo (×2); Cl to 1 Si; O to 1 Si"}, "top": {"eV_against_the_top_on_the_structures_mesh": 0.0, "parting_Mo1–Cl4_Å": 3.06, "bonded": "Mo to 3 Mo and 3 Si; Cl to 2 Mo (×2); Cl to 1 Si; O to 1 Si"}, "after": {"eV_against_the_top_on_the_structures_mesh": -0.32, "parting_Mo1–Cl4_Å": 3.78, "bonded": "Mo to 3 Mo and 3 Si; Cl to 2 Mo; Cl to 2 Mo and 1 Si; Cl to 1 Si; O to 1 Mo and 1 Si"}}, "at_the_top": {"bonds_to_the_slab_Å": {"Mo1–Si(s)": [2.51, 2.56, 2.67], "Mo1–Mo(s)": [3.04, 3.25, 3.37], "Cl3–Mo(s)": [2.46, 2.55], "Cl4–Mo(s)": [2.47, 2.49], "Cl5–Si(s)": [2.29], "O6–Si(s)": [1.66]}, "own_bonds_Å": {"Mo1–Cl2": 2.35, "Mo1–Cl3": 2.63, "Mo1–Cl5": 2.6, "Mo1–O6": 2.01}, "bader_charge_e": -2.19, "bader_charges_e": {"Mo1": 1.18, "Cl2": -0.48, "Cl3": -0.52, "Cl4": -0.51, "Cl5": -0.56, "O6": -1.3}, "work_function_eV": {"clean": 4.92, "with_it": 5.77}, "d_band_centre_of_the_bonded_atoms_when_clean_eV": -0.34, "largest_move_of_a_slab_atom_Å": 0.2, "wavenumbers_cm-1": "84i 72 77 90 129 139 149 164 169 178 189 233 247 271 273 333 442 663", "structure_Å": "Mo1 0.00 0.00 1.10; Cl2 -0.41 -0.75 3.28; Cl3 -2.60 0.39 1.19; Cl4 0.92 -2.92 1.15; Cl5 0.10 2.30 2.32; O6 1.94 0.01 1.60; Mo(s) 0.77 0.53 -2.01; Si(s) -0.89 -1.23 -0.97; Mo(s) -1.80 1.44 -0.89; Mo(s) 1.81 -1.97 -0.95; Si(s) 2.41 0.58 0.11; Si(s) 0.59 2.21 0.08; Mo(s) -3.63 -0.54 -0.95; Mo(s) -0.04 -3.90 -0.93"}}, "doubts": ["Some of these results are doubtful; see the notes after them."], "notes_on_the_results": {"doubts": ["MoOCl3* is 0.71 eV higher in rev-vdW-DF2 in the lowest pose found with no bond past the usual limit.", "On PET-MAD the molecule broke as it landed in 41 of 112 tries, so it probably also has a faster way to split than this one."]}, "run_times": ["a search for a fragment's poses with the learned potential PET-MAD (60 atoms): 1,306 s on 16 vCPUs (Intel Xeon).", "a search for a step's saddles with the learned potential PET-MAD (60 atoms): 1,055 s on 16 vCPUs (AMD EPYC).", "rev-vdW-DF2 search for a saddle and its ends in our DFT code, with the learned potential PET-MAD choosing the steps, 2 runs (60 atoms): 283 to 617 s each on 16 vCPUs (AMD EPYC).", "rev-vdW-DF2 relaxation of a slab in our DFT code (54 atoms): 20 s on 16 vCPUs (AMD EPYC).", "rev-vdW-DF2 single point on a slab in our DFT code, with a search for lower electronic states, 3 runs (54 to 60 atoms): 14 to 344 s each on 16 vCPUs (AMD EPYC, Intel Xeon).", "r²SCAN+rVV10 single point on a slab in our DFT code, with a search for lower electronic states, 2 runs (54 to 60 atoms): 105 to 246 s each on 16 vCPUs (Intel Xeon).", "optB88-vdW single point on a slab in our DFT code, with a search for lower electronic states, 2 runs (54 to 60 atoms): 19 to 62 s each on 16 vCPUs (AMD EPYC, Intel Xeon).", "RPBE single point on a slab in our DFT code, with a search for lower electronic states, 2 runs (54 to 60 atoms): 16 to 17 s each on 16 vCPUs (AMD EPYC).", "searches for saddles and their ends with a learned potential, and not DFT (60 atoms): 22 s on one shared H100.", "rev-vdW-DF2 force constants of an adsorbate by finite differences in our DFT code (60 atoms): 330 s on 16 vCPUs (AMD EPYC)."]}